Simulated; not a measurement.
{"formula": "Sr2Si2Se5", "space_group": "P2_1/c", "property": "point defect", "of": {"defect": "O on Se's site", "site": ["Se", "4e", 0.0937, 0.0845, 0.9386]}, "method": {"name": "HSE06 supercell at one k-point, with the atoms held where r²SCAN+rVV10 left them after a search in PBEsol, and corrected for its size", "program": "VASP 6.6.1, with our DFT code for the band gap and the permittivities, and pydefect 0.10.1 for the correction"}, "notes": ["An electron that might trap itself beside it wasn't sought. Only the nearest neighbours are listed, so longer bonds may be left out.", "The remaining notes are on the crystal's structure and ground state.", "The gap in r²SCAN+rVV10 is typically 20 to 30% too narrow, by our tests."], "caution": "Some of these results are doubtful; see the notes after them.", "structure": {"cell": {"a": 8.367, "b": 12.18, "c": 12.033, "beta": 130.97}, "sites": [["Sr", "4e", 0.0165, 0.1614, 0.4681], ["Sr", "4e", 0.4546, 0.6987, 0.521], ["Si", "4e", 0.161, 0.0507, 0.1583], ["Si", "4e", 0.49, 0.0174, 0.6911], ["Se", "4e", 0.0735, 0.2001, 0.2193], ["Se", "4e", 0.0937, 0.0845, 0.9386], ["Se", "4e", 0.2602, 0.5557, 0.9646], ["Se", "4e", 0.3311, 0.5086, 0.2872], ["Se", "4e", 0.4732, 0.7055, 0.7935]], "relaxed_in": "r²SCAN+rVV10", "starting_structure": "a guess, made by putting other elements into another crystal's structure, and relaxing or resizing it with learned potentials"}, "values": {"host_band_gap_eV": 2.85, "stable_charges": null, "transition_levels": [{"charges": "+1/0", "above_valence_band_eV": null, "below_conduction_band_eV": null}, {"charges": "0/-2", "above_valence_band_eV": 2.37, "below_conduction_band_eV": 0.48}]}, "ground_state": {"method": "r²SCAN+rVV10", "program": "our DFT code", "energy_above_hull_meV_per_atom": 0, "magnetic_order": "none"}, "notes_on_the_results": {"notes": ["Charges from +2 to −2 were calculated, in a supercell of 72 atoms whose images lie 12.0 Å apart. There, at one mean-value k-point, away from Γ, VASP relaxed 19 defect structures with PBEsol, and then, with r²SCAN+rVV10, the best at each charge that the defect held. A relaxation stops, often at its first step in the second functional, once it is predicted to gain under 4 meV more in the first or 8 meV in the second, and that gain is counted. One that runs out of steps may have up to 50 meV left. The size correction (after Kumagai and Oba) uses a static permittivity of 10.3 to 12.6 by axis. Of three sites it is on the one that is lowest at a charge of 0, by 0.51 and 0.55 eV in PBEsol. Its other charges were started only there, and on another site its levels may differ. Of the five sites that Se has, only three were calculated.", "VASP then ran HSE06 on four of the defect's structures and on the perfect cell, with the atoms held. Those are the states that were stable in r²SCAN or might become so, and the hybrid hasn't tested any other charge. The valence-band top is the perfect cell's highest level, moved by r²SCAN's step from its k-point to the true top, and the gap of 2.8 eV is HSE06's by our DFT code.", "The study in r²SCAN has these doubts. A hole traps itself beside it by 0.27 eV, and in the perfect crystal by 0.20 eV, so the defect hardly binds it, and the energy and levels at a charge of +1 aren't counted. The hybrid ran only on its structures, so a level beside a charge of +1 isn't settled here either.", "A carrier is widely spread in the hybrid. In so small a cell its exchange with itself and the size correction then make its level too deep, so that isn't settled.", "As the Fermi level rises through the gap, the defect's charge seems to go from +1 to 0, then −2. (+1/0) isn't settled, and came out 0.04 eV above the valence-band top and 2.81 eV below the conduction-band bottom. (0/−2) lies 2.37 eV above the valence-band top and 0.48 eV below the conduction-band bottom. It takes more than one electron at once (negative U), and there the charge −1 lies 1.48 eV higher.", "Counting from the valence-band top, the study from r²SCAN+rVV10's energies, in the same gap, has (+1/0) at 0.27 eV; (0/−2) at 2.26 eV. That study's energy at a charge of +1 isn't plain r²SCAN's, whose self-interaction tends to spread a carrier. The trapped hole's energy is taken from its orbital, as calculated in the same structure without that carrier. Not all of that study's levels are settled.", "At a charge of 0, it has 2 Si at 1.70 Å, where Se had 2 Si at 2.31 to 2.35 Å, and lies 0.8 Å off the site. At a charge of +1, with one unpaired electron and 75% of the atoms' spin on two Se, it has 2 Si at 1.69 Å, where Se had 2 Si at 2.31 to 2.35 Å, and lies 0.8 Å off the site. At a charge of −2, it has 1 Si at 1.60 Å, where Se had 2 Si at 2.31 to 2.35 Å (of which 1 Si is now 3.35 Å away), and lies 1.1 Å off the site, and one Si atom has moved 1.1 Å towards the defect's site.", "At a charge of +1 a carrier has a wide orbital, which in so small a cell gains up to 0.07 eV too much by exchange with itself, so it may be bound that much less.", "HSE06 often makes so wide a gap too narrow, by a few tenths of an eV or, in the widest, by over 2 eV, so levels may lie further from one edge or both than is given, and one just inside the true gap may be missed."], "on_the_method": {"known_error": "This sort of defect wasn't checked systematically, but donors' levels deeper than 0.1 eV were 0.3 eV from measured ones on average, and anion vacancies' 0.5 eV."}}, "run_times": {"this_property": ["Our DFT code, r²SCAN single point (36 atoms, 12 k-points): 27 s on 4 vCPUs (AMD EPYC).", "Our DFT code, r²SCAN single point (36 atoms, 54 k-points): 24 s on 16 vCPUs (AMD EPYC).", "Our DFT code, r²SCAN single point with band energies, 4 runs (36 atoms): from 17 s (12 k-points, bands at 15 k-points) to 50 s (12 k-points, bands at 55 k-points) on 16 vCPUs, summing to 2.3 min.", "Our DFT code, HSE06 single point with band energies (36 atoms, 8 k-points, bands at 6 k-points): 12 min on 32 vCPUs (Intel Xeon).", "Our DFT code, r²SCAN DFPT Γ-point phonons, permittivity and Born charges with their ground state (36 atoms, 24 k-points, further k-points of its own for the field's response): 7.5 min on 16 vCPUs (Intel Xeon).", "pydefect, finite-size charge corrections, 32 runs: 2 to 4 s each on 4 vCPUs, summing to 81 s.", "Its runs, timed or not, include those on the perfect crystal, and the semilocal search for the defect's structures."]}}